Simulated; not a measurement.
{"formula": "LiAgBr2", "space_group": "P3m1", "property": "Bader charges", "method": {"name": "r²SCAN+rVV10, with Bader's analysis of the density", "program": "our DFT code", "known_error": "In our tests on over 100 crystals, our DFT code's and VASP's mean charges of an element differed by 0.01 e in the median, and by about 0.3 e at most, in perchlorates, where our DFT code's match a calculation with all the electrons."}, "notes": ["Sites are numbered by element in the order of the structure's list, and are given only where an element's atoms differ by 0.05 e or more.", "A Bader charge is not an oxidation state: in a salt it's usually smaller, and in an alloy it also counts how the atoms share the space.", "Our own script averages the atoms' charges, and gives any maximum of the density on a bond between two like atoms of a non-metal or metalloid to those atoms.", "The remaining notes are on the crystal's structure and ground state.", "r²SCAN+rVV10 puts Cu's and Ag's filled d levels too high, so such a compound's gap is typically 1 to 2 eV too narrow, and can close."], "values": {"mean_charges_e": {"Li": 0.9, "Ag": 0.48, "Br": -0.69}, "charges_of_unlike_sites_e": {"Br1": -0.6, "Br2": -0.78}, "mean_basin_volumes_Å3": {"Li": 3.9, "Ag": 24.4, "Br": 39.7}}, "structure": {"cell": {"a": 4.219, "c": 7.006}, "sites": [["Li", "1a", 0, 0, 0], ["Ag", "1b", "1/3", "2/3", 0.4797], ["Br", "1a", 0, 0, 0.6419], ["Br", "1b", "1/3", "2/3", 0.102]], "relaxed_in": "r²SCAN+rVV10", "starting_structure": "a calculated one from the Open Quantum Materials Database"}, "ground_state": {"method": "r²SCAN+rVV10", "program": "our DFT code", "energy_above_hull_meV_per_atom": 50, "magnetic_order": "none"}, "run_times": {"this_property": ["Our DFT code, r²SCAN+rVV10 single point with Bader charges (4 atoms, 450 k-points): 13 s on 4 vCPUs (Intel Xeon)."]}}